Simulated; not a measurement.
{"formula": "Sc2IrSi2", "space_group": "P4/mbm", "property": "plasma frequency and Fermi velocity", "method": {"name": "r²SCAN", "program": "The DFT code and BoltzTraP2 26.3.1", "known_error": "In our tests on 28 metals, its plasma frequencies missed the measured ones by 13% in the median and were mostly too high, most of all in the magnets Fe and FeSn, at 1.7 and 2.6 times the measured."}, "notes": ["BoltzTraP2 interpolated the bands from 135 irreducible k-points. The sums over the Fermi surface are at 300 K, without spin–orbit coupling. The plasma frequency is Drude's, unscreened. All electrons are taken to have one mean free path λ, which isn't calculated. Correlations that make electrons heavier are left out."], "caution": "The crystal's structure or ground state is in some doubt; see the notes after the results.", "values": {"plasma_frequency_eV": 3.35, "rms_fermi_velocity_1e5_m_per_s": 3.53, "resistivity_times_mean_free_path_1e-16_ohm_m2": 16.0, "lowest_plasma_frequency_eV": 2.91, "highest_plasma_frequency_eV": 4.1, "resistivity_times_mean_free_path_along_best_axis_1e-16_ohm_m2": 10.8, "resistivity_times_mean_free_path_along_worst_axis_1e-16_ohm_m2": 21.0}, "structure": {"cell": {"a": 6.287, "c": 4.17}, "sites": [["Sc", "4g", 0.1728, 0.6728, 0], ["Ir", "2b", 0, 0, 0.5], ["Si", "4h", 0.3654, 0.8654, 0.5]], "relaxed_in": "r²SCAN", "starting_structure": "a calculated one from the Open Quantum Materials Database"}, "ground_state": {"method": "r²SCAN", "program": "dft", "energy_above_hull_meV_per_atom": 12, "magnetic_order": "none"}, "notes_on_the_results": {"notes": ["The plasma frequency is 2.91 eV in the ab plane and 4.10 along c, with a root mean square of 3.35. On their own k-mesh, these sums have 0.57 states per eV and atom at the Fermi level.", "The resistivity times λ is 21.0 × 10⁻¹⁶ Ω m² in the ab plane and 10.8 along c, with a harmonic mean of 16.0.", "The remaining notes are on the crystal's structure and ground state.", "Learned potentials relaxed some other structures of this formula and put them higher, and DFT didn't calculate them, so one may still be lower."]}, "run_times": {"this_property": ["r²SCAN single point with band energies (10 atoms, 300 k-points, bands at 58 k-points): 17 s on 4 vCPUs (AMD EPYC).", "r²SCAN single point with band energies, 2 runs (10 atoms, 300 k-points): 7 s (bands at 135 k-points) and 15 s (bands at 320 k-points) on 16 vCPUs (AMD EPYC).", "BoltzTraP2, band interpolation and Boltzmann transport, 2 runs (10 atoms, 6 bands): 4 s (58 irreducible k-points) and 4 s (135 irreducible k-points) on 4 vCPUs (AMD EPYC).", "Together these used 7.5 vCPU-minutes."]}}